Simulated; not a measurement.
{"formula": "Rb2MgGaSb2", "space_group": "Ibam", "property": "orbital make-up of the electronic states", "method": {"name": "r²SCAN+rVV10, with Löwdin's projections of the states", "program": "our DFT code", "known_error": "In our tests on 61 crystals, our DFT code and VASP agreed within 0.05 eV on a centre and 1 point on a share nine times in ten, but another choice of orbitals often changes a share by 10 to 60% of itself, and typically moves a centre by 0.1 eV, or by 0.3 for an early metal's d and 0.7 for a metal's p."}, "notes": ["Our DFT code projects the states on free atoms' orbitals, made orthogonal by Löwdin's method, and our own script averages over energy, so counts and shares are approximate.", "A shell's centre is the mean energy of the middle 80% of its filled states, over all its element's atoms, and its marks are the means around their 10% and 90% points. Its count includes its share of the bonds, so a formally empty shell has one too.", "Energies are from the Fermi level, and states are counted down to −17 eV. A shell may have gaps between its marks, so its centre is a mean and needn't be a level. Weight in a distant band can pull a mark far out, and the centre too.", "Densities of states are of both spins, and are converged to about 5%, except beside narrow peaks and in dips. Those at the Fermi level are averaged over about 0.1 eV, so beside a steep edge they take in its tail.", "The empty d shell of Rb isn't projected on, though those of Ca, Sr and Ba are. So the other atoms' figures take in part of that weight, and can read up to about a fifth higher than they would beside one of those three.", "The rest of the states lies in shells that aren't named, such as most elements' outer s, or in no orbital, as between the atoms. Most metals' empty p shells aren't projected on, so their neighbours' counts and shares take in part of that weight.", "These states are calculated without spin–orbit coupling, which would split Rb 4p and Sb 5p."], "structure": {"cell": {"a": 6.993, "b": 16.321, "c": 6.998}, "sites": [["Rb", "8j", 0.2412, 0.3282, 0], ["Mg", "4a", 0, 0, 0.25], ["Ga", "4b", 0.5, 0, 0.25], ["Sb", "8j", 0.2479, 0.5931, 0]], "relaxed_in": "r²SCAN+rVV10", "starting_structure": "a calculated one from the Alexandria database"}, "values": {"filled_shells": {"Rb 4p": {"electrons_per_atom": 6.0, "centre_eV": -12.89, "lower_mark_eV": -13.0, "upper_mark_eV": -12.8}, "Ga 4s": {"electrons_per_atom": 1.5, "centre_eV": -5.6, "lower_mark_eV": -10.2, "upper_mark_eV": -0.5}, "Ga 4p": {"electrons_per_atom": 1.8, "centre_eV": null, "lower_mark_eV": null, "upper_mark_eV": -2.0}, "Sb 5s": {"electrons_per_atom": 1.7, "centre_eV": -9.41, "lower_mark_eV": -10.4, "upper_mark_eV": -6.0}, "Sb 5p": {"electrons_per_atom": 4.3, "centre_eV": -2.54, "lower_mark_eV": -5.0, "upper_mark_eV": -1.3}}, "states_at_the_fermi_level_per_eV_per_atom": 0.12, "mean_states_per_eV_per_atom_in_ranges_from_the_fermi_level": {"−1.5 to 0 eV": 0.21, "−0.3 to 0 eV": 0.15, "0 to 0.3 eV": 0.12, "0 to 1.5 eV": 0.29}, "shares_at_the_fermi_level_percent": {"Sb 5p": 40, "Ga 4s": 33, "Ga 4p": 8, "Sb 5s": 1, "the rest": 19}, "states_at_the_fermi_level_per_eV_per_atom_of_its_element": {"Ga 4s": 0.24, "Ga 4p": 0.056, "Sb 5s": 0.005, "Sb 5p": 0.15}}, "ground_state": {"method": "r²SCAN+rVV10", "program": "our DFT code", "energy_above_hull_meV_per_atom": 58, "magnetic_order": "none"}, "notes_on_the_results": {"notes": ["Part of Ga 4p lies far down, among the s bands, which pull its lower mark down to −9.9 eV, and can pull its centre too, which comes out at −4.44 eV, so neither is given as a value.", "Within 1.5 eV of the Fermi level the density of states, per eV and atom and averaged over about 0.1 eV, is highest (0.87) at +1.45 eV. Within 1.5 eV of the Fermi level it is lowest (0.058) at −0.95 eV."]}, "run_times": {"this_property": ["Our DFT code, r²SCAN+rVV10 single point with density of states (12 atoms, 6×6×6 k-mesh, 10×10×10 k-mesh for the density of states): 28 s on 16 vCPUs (AMD EPYC)."]}}